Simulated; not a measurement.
{"formula": "Ga2TeS4", "space_group": "I4/m", "property": "phonon spectrum", "method": {"name": "harmonic phonons by finite displacements in r²SCAN+rVV10", "program": "The DFT code for the forces and phonopy 4.13 for the interpolation, with our own scripts for the force constants and sums", "known_error": "In our tests of r²SCAN on insulators without moments, the highest optical frequency at Γ, without any longitudinal shift, was typically 1.3% from the measured one (91 crystals) and the entropy at 298 K 1.2% (62), with nine in ten within about 6 and 4%, but one soft polar mode was 30% too low."}, "notes": ["The force constants are from frozen waves at 4 distinct wavevectors, on a superlattice that is at least 11 Å across.", "The LO–TO splitting is from Born charges and ε∞ found by perturbation theory with r²SCAN.", "The sums over the modes are given whether or not the crystal survives to each temperature, and leave out anharmonicity and thermal expansion.", "An instability between the calculated wavevectors could be missed, as could a weak one to a uniform strain.", "The Debye temperature is that of a Debye spectrum with the same mean frequency, and can lie far from the usual one, which rests on the sound waves.", "The dispersion's lines are in the reciprocal axes of the conventional cell, and run from Γ up to the wave that doubles the primitive cell. A point with * is interpolated, which is least sure for the lowest branches, and can make a real mode imaginary. At ζ = 0 the longitudinal modes have their shift for that direction.", "Wavevectors q are in the reciprocal axes of the conventional cell.", "The values leave out spin–orbit coupling.", "The remaining notes are on the crystal's structure and ground state.", "The gap in r²SCAN+rVV10 is typically 20 to 30% too narrow, by our tests."], "values": {"has_imaginary_modes": false, "highest_frequency_cm-1": 407, "optical_frequencies_at_gamma_cm-1": [103, 103, 107, 107, 120, 176, 176, 192, 212, 242, 297, 307, 307, 317, 322, 322, 353, 407], "frequencies_at_zone_boundary_cm-1": {"q = (1/2, 0, 1/2)": [52, 61, 84, 89, 103, 108, 114, 137, 146, 173, 196, 218, 233, 302, 310, 315, 321, 336, 360, 363, 384], "q = (0, 0, 1)": [59, 59, 91, 95, 95, 96, 96, 102, 183, 183, 198, 207, 252, 295, 295, 309, 325, 341, 341, 356, 402], "q = (1/2, 1/2, 0)": [60, 65, 79, 81, 83, 101, 104, 127, 147, 190, 233, 239, 241, 292, 307, 312, 320, 346, 348, 371, 381]}, "dispersion_cm-1": {"(ζ, 0, 0)": {"ζ = 0": [0, 0, 0, 103, 103, 107, 120, 120, 176, 192, 212, 225, 242, 297, 307, 307, 317, 322, 353, 362, 407], "ζ = 1/4*": [25, 32, 46, 93, 105, 105, 111, 124, 168, 185, 209, 237, 243, 295, 306, 311, 317, 326, 351, 369, 402], "ζ = 1/2*": [46, 59, 74, 85, 87, 103, 106, 121, 160, 180, 210, 237, 249, 294, 302, 313, 319, 332, 348, 374, 394], "ζ = 3/4*": [58, 68, 79, 89, 90, 96, 102, 112, 171, 181, 206, 221, 251, 294, 298, 311, 323, 337, 343, 363, 398], "ζ = 1": [59, 59, 91, 95, 95, 96, 96, 102, 183, 183, 198, 207, 252, 295, 295, 309, 325, 341, 341, 356, 402]}, "(ζ, ζ, 0)": {"ζ = 0": [0, 0, 0, 103, 103, 107, 120, 120, 176, 192, 212, 225, 242, 297, 307, 307, 317, 322, 353, 362, 407], "ζ = 1/8*": [23, 25, 29, 98, 103, 105, 117, 123, 168, 200, 207, 229, 243, 296, 306, 310, 317, 325, 351, 364, 404], "ζ = 1/4*": [42, 45, 55, 90, 98, 102, 109, 126, 157, 197, 216, 235, 244, 295, 305, 313, 317, 333, 349, 367, 397], "ζ = 3/8*": [55, 59, 73, 83, 89, 103, 103, 127, 149, 192, 227, 238, 243, 293, 306, 313, 318, 341, 349, 369, 387], "ζ = 1/2": [60, 65, 79, 81, 83, 101, 104, 127, 147, 190, 233, 239, 241, 292, 307, 312, 320, 346, 348, 371, 381]}, "(0, 0, ζ)": {"ζ = 0": [0, 0, 0, 103, 103, 107, 107, 123, 176, 176, 192, 212, 242, 297, 307, 307, 322, 322, 353, 368, 407], "ζ = 1/4*": [25, 25, 63, 98, 98, 111, 111, 130, 174, 174, 178, 213, 226, 305, 305, 309, 326, 326, 346, 376, 400], "ζ = 1/2*": [46, 46, 89, 89, 94, 114, 114, 140, 163, 174, 174, 209, 220, 301, 301, 322, 332, 332, 334, 383, 387], "ζ = 3/4*": [58, 58, 84, 84, 101, 105, 110, 110, 179, 179, 197, 201, 236, 297, 297, 319, 325, 338, 338, 364, 398], "ζ = 1": [59, 59, 91, 95, 95, 96, 96, 102, 183, 183, 198, 207, 252, 295, 295, 309, 325, 341, 341, 356, 402]}}, "density_of_states": {"bin_width_cm-1": 25, "percent_of_modes": [0, 2, 9, 12, 13, 4, 4, 6, 6, 7, 0, 3, 16, 8, 7, 5, 0]}, "mean_frequency_cm-1": 210, "mean_frequency_by_element_cm-1": {"Ga": 179, "Te": 97, "S": 253}, "debye_temperature_of_the_mean_frequency_K": 402, "widest_gap_cm-1": 39, "branch_groups": [{"branches": 13, "range_cm-1": [0, 252], "kinetic_energy_percent": {"S": 45, "Ga": 33, "Te": 23}}, {"branches": 8, "range_cm-1": [291, 407], "kinetic_energy_percent": {"S": 78, "Ga": 22}}], "zero_point_energy_meV_per_atom": 39.0, "vibrational_free_energy_meV_per_atom": {"50 K": 38, "100 K": 35, "200 K": 18, "298 K": -9, "600 K": -132, "1000 K": -355}, "vibrational_entropy_J_per_K_mol_atoms": {"50 K": 3.5, "100 K": 10.2, "200 K": 21.9, "298 K": 30.4, "600 K": 46.9, "1000 K": 59.4}, "isochoric_heat_capacity_J_per_K_mol_atoms": {"50 K": 6.4, "100 K": 13.2, "200 K": 20.1, "298 K": 22.5, "600 K": 24.3, "1000 K": 24.7}, "isochoric_specific_heat_at_298_K_J_per_g_K": 0.398, "mean_on_site_force_constant_N_per_m": {"Ga": 182, "Te": 89, "S": 139}, "rms_displacement_along_one_axis_at_298_K_Å": {"Ga": 0.102, "Te": 0.104, "S": 0.102}, "rms_displacement_along_one_axis_at_0_K_Å": {"Ga": 0.045, "Te": 0.041, "S": 0.052}, "rms_displacement_by_axis_at_298_K_Å": {"Ga": {"c": 0.08, "perpendicular to c": 0.111}, "Te": {"c": 0.091, "perpendicular to c": 0.11}, "S": {"c": 0.095, "perpendicular to c": 0.105}}}, "structure": {"cell": {"a": 7.246, "c": 6.138}, "sites": [["Ga", "4d", 0, 0.5, 0.25], ["Te", "2a", 0, 0, 0], ["S", "8h", 0.1662, 0.333, 0]], "relaxed_in": "r²SCAN+rVV10", "starting_structure": "a calculated one from the Alexandria database"}, "ground_state": {"method": "r²SCAN+rVV10", "program": "dft", "energy_above_hull_meV_per_atom": 8, "magnetic_order": "none"}, "notes_on_the_results": {"notes": ["The optical frequencies at Γ are without the shift of the longitudinal modes, which takes none above the highest.", "The zone's boundary is listed only where a wave doubles the cell. The softest mode there has 55% of its kinetic energy on Te, 26% on Ga and 19% on S, and moves the atoms mostly perpendicular to c. Te moves furthest."]}, "run_times": {"this_property": ["r²SCAN+rVV10 single point (7 atoms, 6×6×6 k-mesh): 11 s on 4 vCPUs (AMD EPYC).", "r²SCAN+rVV10 single point, 31 runs: from 7 s (7 atoms, 6×6×6 k-mesh) to 19 s (14 atoms, 108 k-points) on 16 vCPUs (AMD EPYC), summing to 6.8 min.", "r²SCAN DFPT permittivity and Born charges with their ground state (7 atoms, 96 k-points, further k-points of its own for the field's response): 12 s on 16 vCPUs (AMD EPYC).", "phonopy, phonon spectrum and thermal properties from given force constants (7 atoms): 3 s on 4 vCPUs (AMD EPYC).", "phonopy, phonon density of states from given force constants (7 atoms): 2 s on 4 vCPUs (AMD EPYC).", "phonopy, phonon dispersion from given force constants (7 atoms): 2 s on 4 vCPUs (AMD EPYC).", "Together these used 1.9 vCPU-hours."]}}